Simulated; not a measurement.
{"formula": "Y2Pd6B", "space_group": "Fm-3m", "property": "optical response and colour of a metal", "method": {"name": "r²SCAN", "program": "dft", "known_error": "In our tests on 21 metals, its reflectance near 633 nm missed the measured one by 4 percentage points in the median, but by 19 to 28 in copper, TiN and AuAl₂, and in an earlier test by 38 in VN."}, "notes": ["The spectrum is that of independent particles, without local fields or spin–orbit coupling. The free electrons' damping isn't calculated, but taken as 0.1 eV. The transitions between bands are smeared by 0.1 eV, and their lifetimes, which would smooth peaks and dips, are left out.", "A reflectance is a flat surface's at normal incidence, and the colour is that of its mirror reflection in daylight. They and ε are means over polarisations. The film is free-standing and has that mean ε, and the sunlight is AM1.5G. The sphere is far smaller than the wavelength, and a value for a range is a mean over photon energy. The dip is the lowest clear local minimum from 390 to 750 nm, and its place is only rough.", "The lowest plasmon is taken as the first energy at which ε₁ rises through zero with an ε₂ under 2, or under 5 if that zero is sharp. The strongest peak of energy loss can lie far higher. Over 8 eV ε₁ often grazes zero, so the plasmon can be many eV wide, and another zero could have counted. Its energy hasn't been tested against measurement."], "structure": {"cell": {"a": 8.352}, "sites": [["Y", "8c", 0.25, 0.25, 0.25], ["Pd", "24e", 0.2561, 0, 0], ["B", "4a", 0, 0, 0]], "relaxed_in": "r²SCAN", "starting_structure": "a calculated one from the Open Quantum Materials Database"}, "values": {"unscreened_plasma_energy_of_free_electrons_eV": 2.2, "lowest_plasmon_eV": 10.79, "interband_onset_eV": null, "reflectance_percent": {"450 nm": 51, "550 nm": 49, "633 nm": 52, "650 nm": 53}, "permittivity_at_633_nm": {"ε1": 2.3, "ε2": 20}, "dip_in_reflectance": {"wavelength_nm": 480, "reflectance_percent": 45}, "interband_ε2": {"0.5 eV": 74, "0.75 eV": 53, "1 eV": 28, "1.25 eV": 19, "1.5 eV": 18, "2 eV": 19, "3 eV": 16, "5 eV": 8.5}, "colour_CIELAB": {"L*": 75, "a*": 4, "b*": -2, "C*": 4}, "sunlight_absorbed_by_an_opaque_piece_percent": 46, "daylight_through_a_10_nm_film_percent": 26, "absorption_of_a_small_sphere_in_water_um2_per_um3": {"400 to 700 nm": 13, "700 to 1350 nm": 6.1}, "mean_interband_ε2_from_800_to_2500_nm": 36}, "ground_state": {"method": "r²SCAN", "program": "dft", "energy_above_hull_meV_per_atom": 5, "magnetic_order": "none"}, "notes_on_the_results": {"notes": ["The mean ε₁ first rises through zero at 0.29 eV, but with an ε₂ of 116 that is too damped to count as a plasmon. The lowest zero that is sharp, or has little loss, is the plasmon at 10.79 eV.", "Up to 8 eV, the mean ε₂ of the transitions between bands has local peaks of 21 at 2.8 eV and 12 at 4.6 eV. It is already over 1 at 0.3 eV, the lowest energy that is looked at, so no onset is given. A clear window, in which it stays under 1 just above the plasmon, is looked for only where the plasmon lies under 5 eV.", "The absorption of a small sphere of it in water has no strong, clear peak between 0.5 and 5 eV, but rises to 63 μm² per μm³ by 5 eV. The sphere's plasmon needs ε₁ near −3.5 and a small ε₂.", "The remaining notes are on the crystal's structure and ground state.", "The crystal lies 5 meV per atom above another structure of this formula, one from Alexandria in space group R-3m, which starts out like this one and relaxes to a lower minimum."]}, "run_times": {"this_property": ["r²SCAN single point with independent-particle optics (9 atoms, 432 k-points, 152 bands, k·p interpolation between the k-points): 44 s on 4 vCPUs (AMD EPYC)."]}}